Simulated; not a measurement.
{"formula": "C11H11FN2OS", "space_group": "P-1", "property": "spin–orbit splittings at the band edges", "method": {"name": "r²SCAN with spin–orbit coupling", "program": "dft", "known_error": "In our tests on 11 semiconductors with no atom heavier than tellurium, r²SCAN's split-off energies were typically 5% under the measured ones (in Carrier and Wei, arXiv:cond-mat/0403409), while its gaps are usually too narrow, and its spin splittings have had only one test against measurement (Sakano et al., arXiv:1205.3005)."}, "notes": ["The bands, and so the gap, were made self-consistent with spin–orbit coupling, with no atom moved.", "The crystal has an inversion, which with time reversal keeps every level twofold, so no band's spins are split.", "Coordinates of k are in the reciprocal axes of the conventional cell.", "The remaining notes are on the crystal's structure and ground state.", "In a crystal of molecules, the gap in r²SCAN+rVV10 was typically 35 to 45% narrower than by G₀W₀ in our tests."], "values": {"r²SCAN_gap_without_the_coupling_eV": 3.24, "r²SCAN_gap_with_the_coupling_eV": 3.24, "valence_top_at": "Γ", "conduction_bottom_at": "zone-boundary point k = (0, 0.5, −0.5)", "valence_spin_splitting_meV": 0, "valence_spin_splitting_coefficient_α_eV_Å": 0, "conduction_spin_splitting_meV": 0, "conduction_spin_splitting_coefficient_α_eV_Å": 0}, "structure": {"cell": {"a": 6.263, "b": 8.791, "c": 10.723, "alpha": 112.39, "beta": 93.57, "gamma": 101.83}, "sites": [["C", "2i", 0.0335, 0.2167, 0.2963], ["C", "2i", 0.025, 0.207, 0.5194], ["C", "2i", 0.024, 0.9662, 0.8029], ["C", "2i", 0.0699, 0.7502, 0.3506], ["C", "2i", 0.0888, 0.7988, 0.032], ["C", "2i", 0.1374, 0.9665, 0.1264], ["C", "2i", 0.1241, 0.2993, 0.9901], ["C", "2i", 0.2371, 0.0692, 0.8286], ["C", "2i", 0.2544, 0.683, 0.5674], ["C", "2i", 0.2892, 0.2373, 0.9227], ["C", "2i", 0.3135, 0.7614, 0.3738], ["H", "2i", 0.0212, 0.3795, 0.7166], ["H", "2i", 0.0189, 0.7043, 0.7512], ["H", "2i", 0.0361, 0.8356, 0.3051], ["H", "2i", 0.2114, 0.7451, 0.9747], ["H", "2i", 0.2114, 0.2621, 0.3297], ["H", "2i", 0.3028, 0.047, 0.1454], ["H", "2i", 0.3638, 0.0187, 0.7736], ["H", "2i", 0.3741, 0.7026, 0.2784], ["H", "2i", 0.408, 0.8941, 0.4235], ["H", "2i", 0.4533, 0.3197, 0.9432], ["H", "2i", 0.4814, 0.6174, 0.4478], ["O", "2i", 0.1861, 0.1486, 0.5009], ["N", "2i", 0.0749, 0.7557, 0.5826], ["N", "2i", 0.352, 0.6725, 0.4593], ["S", "2i", 0.3491, 0.6135, 0.6818], ["F", "2i", 0.1736, 0.4631, 0.0816]], "relaxed_in": "r²SCAN+rVV10", "starting_structure": "a measured one from the Crystallography Open Database"}, "ground_state": {"method": "r²SCAN+rVV10", "program": "dft", "energy_above_hull_meV_per_atom": 218, "magnetic_order": "none"}, "notes_on_the_results": {"notes": ["Without the coupling, neither edge is a threefold level that lies clear of the other bands, so no split-off energy is given.", "The remaining notes are on the crystal's structure and ground state.", "Its volume ends 8% smaller than in the measured structure from which it began. The calculation leaves out thermal and zero-point expansion."]}, "run_times": {"this_property": ["r²SCAN single point, 2 runs (54 atoms): 10 s (24 k-points) and 18 s (72 k-points) on 16 vCPUs.", "r²SCAN single point with band energies, 2 runs (54 atoms, 24 k-points): 9 s (bands at 30 k-points) and 14 s (bands at 91 k-points) on 16 vCPUs (AMD EPYC).", "r²SCAN+SOC single point with band energies (54 atoms, 24 k-points, with a search for the band edges over many further k-points): 44 s on 16 vCPUs (Intel Xeon).", "Together these used 25 vCPU-minutes."]}}